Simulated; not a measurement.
{"formula": "Y3MgPd3", "space_group": "Cmcm", "property": "Bader charges", "method": {"name": "r²SCAN, with Bader's analysis of the density", "program": "our DFT code", "known_error": "In our tests on over 100 crystals, our DFT code's and VASP's mean charges of an element differed by 0.01 e in the median, and by about 0.3 e at most, in perchlorates, where our DFT code's match a calculation with all the electrons."}, "notes": ["Sites are numbered by element in the order of the structure's list, and are given only where an element's atoms differ by 0.05 e or more.", "A Bader charge is not an oxidation state: in a salt it's usually smaller, and in an alloy it also counts how the atoms share the space.", "Our own script averages the atoms' charges, and gives any maximum of the density on a bond between two like atoms of a non-metal or metalloid to those atoms.", "Electrons between the atoms, as in an electride, count as an atom's unless the density has a maximum there."], "structure": {"cell": {"a": 4.204, "b": 10.473, "c": 14.101}, "sites": [["Y", "4c", 0, 0.0318, 0.25], ["Y", "8f", 0, 0.3039, 0.1068], ["Mg", "4a", 0, 0, 0], ["Pd", "4c", 0, 0.7563, 0.25], ["Pd", "8f", 0, 0.4064, 0.593]], "relaxed_in": "r²SCAN", "starting_structure": "a calculated one from the Alexandria database"}, "values": {"mean_charges_e": {"Y": 1.61, "Mg": 1.35, "Pd": -2.06}, "charges_of_unlike_sites_e": {"Pd1": -1.85, "Pd2": -2.17}, "mean_basin_volumes_Å3": {"Y": 17.1, "Mg": 8.2, "Pd": 31.9}}, "ground_state": {"method": "r²SCAN", "program": "our DFT code", "energy_above_hull_meV_per_atom": 41, "magnetic_order": "none"}, "run_times": {"this_property": ["Our DFT code, r²SCAN single point with Bader charges (14 atoms, 288 k-points): 12 s on 16 vCPUs (AMD EPYC)."]}}